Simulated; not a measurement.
{"compound": "Co(C10H16)(C5Me5)", "formula": "C20H31Co", "g_per_mol": 330.4, "ligands_with_charges_guessed_from_their_bond_lengths": {"C10H16": "CC1=C(C)C(C)C(C)=C1C, bound by 4 C in the start", "C5Me5": "Cc1c(C)c(C)[c-](C)c1C, bound by 5 C in the start"}, "crystal": "This packing is hypothetical. The start is the measured structure of Rh(C10H16)(C5Me5) (at 103 K, Thomas Cadenbach et al., 2005, Journal of the American Chemical Society; COD 4100992), with its Rh replaced by Co. A real crystal of the compound, if there is one, may pack or join in another way, which would probably make it less volatile. As it's used here, it's in Pbca and is made of molecules, with 8 C20H31Co in a primitive cell.", "method": "Plane-wave PAW DFT in VASP 6.6.1, at 520 eV, without spin–orbit coupling. rev-vdW-DF2 relaxed the crystal, with its cell and in its starting symmetry unless a mode at Γ proved clearly unstable, and the free molecule. r²SCAN-D4, r²SCAN+rVV10 and, in all but the dearest crystals, PBE0-D4 are single points on those structures. The compound is taken to stay this crystal and to evaporate whole: melting, other crystal forms, the loss of a ligand and decomposition weren't calculated, so a value doesn't show that it can be sublimed. Each molecule is in a cube that keeps it over 9 Å from its images, with a dipole correction. The crystal's k-mesh is 2×1×1 for its energies, in a primitive cell of 10.3×14.8×23.1 Å, and repeats over at least 10.5 Å for its relaxation. PBE0's exact exchange is cut off at 7 Å in both phases. No larger or smaller molecule was tried in the vapour. Its vibrations weren't calculated, so it has no vapour pressure, and the crystal's stability is untested.", "known_errors": ["In a check against measurements, rev-vdW-DF2 met our marks for enthalpies and temperatures, but missed our mark for changes between like compounds. They're mostly halides, carbonyls, cyclopentadienyls and β-diketonates, with no amide or alkoxide. Some vibrations, single points and gases' shapes were redone after its first scores.", "On 69 measured crystals the enthalpy's mean error was 13% in rev-vdW-DF2, 13% in r²SCAN-D4, 19% in r²SCAN+rVV10 and 11% in PBE0-D4, with biases of +8%, +3%, +17% and +3%. Part of that is the measurements', as two of one compound differ by 13% on average, in the 39 that have several. In rev-vdW-DF2 the change between 92 like pairs was off by 14 kJ/mol (81% of its mean size), with the right sign in 40 of the 53 changes of 10 kJ/mol or more.", "On 29, the kelvins at which a measured pressure is reached were off by 8%, 12%, 8% and 12%, in that order of methods, and the pressures by a mean 1.0, 1.6, 1.0 and 1.7 powers of ten. For the 16 metal-organics, hypothetical packings included, log10 of the calculated pressure over the measured one averaged +1.2, +1.9, +0.1 and +2.4, and 9 M(acac)3's entropies of sublimation were 12 to 20% too high, which r²SCAN+rVV10's high enthalpies offset.", "Hypothetical packings were off by 24% in 25 enthalpies and 15% in 6 temperatures, in rev-vdW-DF2. The worst temperature, ZrBr4's, was off by -44%.", "A second DFT program, our DFT code, repeated 44 early crystals' static energies on the same structures. It differed by a mean 1.5% in r²SCAN+rVV10, but was always lower in rev-vdW-DF2: by 4 to 7% for compounds with carbon, and by up to 18% for halides.", "In small crystals, 680 eV (six tested) or finer grids (five) moved the static energies by 0.6% at most. Another 3 Å on the least vacuum and the mesh's least repeat (eleven) moved them by up to 0.3%, or 2% in SbI3. A larger cell for the vibrations moved six crystals' entropies by up to 1.6%, and their lowest optical modes by up to 7%, but in 39 whose first cell had forces of over 0.04 eV/Å it moved the entropy by up to 6%, and in 17 of those a low mode by 10 to 58%. ", "For a random 30 early molecules of over 35 atoms, a longer search of the gas's shapes, from another seed, gained at most 0.6 kJ/mol (0.3% of the static energy). "], "spin": {"net_unpaired_electrons": "0", "about": "The lowest that was found in r²SCAN, for the molecule relaxed in each of its lower spins. It's held in both phases, with the crystal's molecules parallel.", "others_in_kJ_per_mol_above_it": {"2": 100}}, "sublimation": [{"change": "Co(C10H16)(C5Me5), crystal → Co(C10H16)(C5Me5), gas", "static_energy_kJ_per_mol": {"rev-vdW-DF2": 106.3, "r²SCAN-D4": 93.8, "r²SCAN+rVV10": 110.6, "PBE0-D4": 87.6, "range": "23.0 kJ/mol, 23% of their mean size"}, "enthalpy_at_298_K_kJ_per_mol_guessed_as_2RT_less": {"rev-vdW-DF2": 101.4, "r²SCAN-D4": 88.9, "r²SCAN+rVV10": 105.7, "PBE0-D4": 82.6, "range": "23.1 kJ/mol, 24% of their mean size"}}], "parts_of_the_first_static_energy_kJ_per_mol": {"parting_the_rigid_molecules_in_rev-vdW-DF2": 110.6, "their_relaxing_in_the_gas_in_rev-vdW-DF2": -4.2, "the_D4_term_of_r²SCAN-D4": 67.5, "the_D4_term_of_PBE0-D4": 103.6}, "in_rev-vdW-DF2": {"mean_bonds_Å": {"relaxed_crystal": {"Co–C": 2.037}, "gas": {"Co–C": 2.034}}, "crystal": {"density_g_per_cm3": 1.243, "short_contacts_between_molecules_Å": {"H···H": 2.13, "C···H": 2.75, "C···C": 3.63}, "space_group": "Pbca", "hall_symbol": "-P 2ac 2ab", "cell_Å_and_degrees": [10.317, 14.835, 23.068, 90.0, 90.0, 90.0], "fractional_sites": "Co 0.5949 0.3306 0.1321; C 0.8036 0.4359 0.0021; C 0.8551 0.4464 0.1444; C 0.5085 0.3496 0.9998; C 0.8609 0.2335 0.1402; C 0.6435 0.1703 0.0481; C 0.6389 0.2224 0.2520; C 0.4201 0.1553 0.1635; C 0.6415 0.4366 0.2508; C 0.2878 0.3296 0.1079; C 0.4262 0.5052 0.1602; C 0.7069 0.4243 0.0525; C 0.7652 0.3900 0.1089; C 0.6120 0.3466 0.0451; C 0.7700 0.2928 0.1072; C 0.6723 0.2648 0.0661; C 0.5547 0.2809 0.2150; C 0.4576 0.2511 0.1751; C 0.5578 0.3783 0.2134; C 0.4002 0.3299 0.1488; C 0.4609 0.4093 0.1729; H 0.7547 0.4584 0.9620; H 0.8505 0.3705 0.9931; H 0.8799 0.4854 0.0123; H 0.9459 0.4605 0.1202; H 0.8825 0.4134 0.1854; H 0.8117 0.5123 0.1553; H 0.5517 0.3523 0.9558; H 0.4441 0.2903 0.0010; H 0.4475 0.4104 0.0042; H 0.9552 0.2282 0.1176; H 0.8224 0.1646 0.1451; H 0.8803 0.2603 0.1839; H 0.7048 0.1501 0.0111; H 0.5420 0.1623 0.0344; H 0.6617 0.1220 0.0834; H 0.5944 0.2090 0.2947; H 0.7336 0.2542 0.2601; H 0.6567 0.1564 0.2314; H 0.3405 0.1332 0.1922; H 0.5019 0.1091 0.1709; H 0.3868 0.1456 0.1186; H 0.5948 0.4495 0.2931; H 0.6596 0.5027 0.2306; H 0.7359 0.4050 0.2597; H 0.1950 0.3310 0.1320; H 0.2865 0.2688 0.0804; H 0.2887 0.3889 0.0792; H 0.3460 0.5295 0.1879; H 0.3955 0.5137 0.1147; H 0.5093 0.5504 0.1674; H 0.6547 0.4886 0.0598"}, "gas": {"Co(C10H16)(C5Me5)": {"search": "The learned potential OrbMol-v2 relaxed 24 shaken starts, with any groups turned, and no other isomer tried. DFT relaxed the shape that it has in the crystal's start, and the potential's lowest. They ended within 0.3 kJ/mol. One ring was then turned halfway to its next atom and it was relaxed again, which gained under 0.3 kJ/mol, if anything.", "ligand_atoms_at_bonding_distance": "Co has 9 C", "dipole_D": 0.68, "structure_Å": "Co -0.098 -0.035 -0.019; C 3.623 1.303 0.694; C 1.457 -0.168 2.758; C 1.623 1.858 -1.915; C 1.506 -2.601 0.683; C 1.611 -1.320 -2.272; C -2.013 -2.406 -1.115; C -1.787 0.340 -2.731; C -1.956 -1.713 2.003; C -1.635 2.736 -0.609; C -1.739 1.470 2.312; C 2.089 1.183 0.587; C 1.476 -0.032 1.267; C 1.550 0.863 -0.799; C 1.491 -1.145 0.345; C 1.539 -0.570 -0.980; C -1.844 -1.044 -0.518; C -1.730 0.190 -1.244; C -1.806 -0.732 0.883; C -1.660 1.276 -0.284; C -1.706 0.708 1.025; H 3.998 2.158 0.108; H 4.102 0.386 0.313; H 3.940 1.451 1.739; H 0.866 -1.034 3.093; H 1.039 0.733 3.235; H 2.481 -0.297 3.159; H 2.672 2.036 -2.222; H 1.076 1.526 -2.810; H 1.211 2.834 -1.609; H 2.543 -2.969 0.793; H 1.022 -3.208 -0.098; H 0.990 -2.800 1.635; H 2.662 -1.518 -2.553; H 1.158 -0.748 -3.097; H 1.098 -2.292 -2.211; H -1.526 -2.481 -2.099; H -3.081 -2.653 -1.260; H -1.584 -3.188 -0.470; H -2.832 0.425 -3.081; H -1.341 -0.525 -3.246; H -1.258 1.243 -3.070; H -3.022 -1.882 2.241; H -1.471 -1.356 2.924; H -1.519 -2.691 1.750; H -1.174 2.928 -1.588; H -1.072 3.309 0.144; H -2.658 3.152 -0.642; H -2.773 1.756 2.577; H -1.147 2.396 2.251; H -1.342 0.875 3.147; H 1.629 2.114 0.975"}}}, "run_times": ["r²SCAN single point on a molecule, to choose its spin, in VASP, 5 runs (52 atoms): 73 to 757 s each on 16 vCPUs (AMD EPYC, Intel Xeon).", "rev-vdW-DF2 relaxation of a molecule in VASP, 4 runs (52 atoms): 599 to 3,439 s each on 16 vCPUs (AMD EPYC, Intel Xeon).", "rev-vdW-DF2 relaxation of a crystal and its cell in VASP, 2 runs (416 atoms): 3,063 to 11,171 s each on 32 vCPUs (AMD EPYC).", "single points on a crystal, up to r²SCAN+rVV10, in VASP (416 atoms): 3,709 s on 32 vCPUs (Intel Xeon).", "single points on a crystal, up to PBE0, in VASP (416 atoms): 18,314 s on 32 vCPUs (AMD EPYC).", "rev-vdW-DF2 single point on a molecule in its crystal's shape, in VASP (52 atoms): 176 s on 16 vCPUs (Intel Xeon).", "a search of a molecule's shapes, with the learned potential OrbMol-v2 (52 atoms): 227 s on 8 vCPUs (AMD EPYC).", "single points on a molecule, up to r²SCAN+rVV10, in VASP (52 atoms): 446 s on 16 vCPUs (Intel Xeon).", "single points on a molecule, up to PBE0, in VASP (52 atoms): 319 s on 16 vCPUs (AMD EPYC)."]}